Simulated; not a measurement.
{"formula": "Mg2TeSe", "space_group": "Cm", "property": "surface energy and band edges", "of": {"face": "(1 0 0)", "terminations": ["half a plane of Te, with Mg at 2.48 Å beneath it as cut", "half a plane of Te, with Se at 0.10 Å beneath it as cut"]}, "method": {"name": "r²SCAN+rVV10 on a slab", "program": "dft"}, "notes": ["The cut leaves half of one plane on each side, and a face that ends in a whole plane can have very different values.", "The cut breaks 6.0 Mg–Te (2.76 to 2.78 Å) and 3.0 Mg–Se (2.59 Å) bonds per nm², for the two new faces together.", "The slab's two sides differ, so its energy and stress are their means, and any pair of numbers is in the order of the terminations.", "The slab is bare and stoichiometric. A learned potential (PET-OMat) chose its cut.", "The values leave out spin–orbit coupling.", "The remaining notes are on the crystal's structure and ground state.", "The gap in r²SCAN+rVV10 is typically 20 to 30% too narrow, by our tests.", "With spin–orbit coupling a gap in r²SCAN+rVV10 is usually too narrow, so it needn't be nearer the real one than the gap without."], "caution": "Some of these results are doubtful; see the notes after them.", "values": {"mean_surface_energy_J_per_m2": null, "ionisation_energy_eV": null, "electron_affinity_eV": null}, "structure": {"cell": {"a": 14.476, "b": 4.377, "c": 7.567, "beta": 100.3}, "sites": [["Mg", "2a", 0, 0, 0], ["Mg", "2a", 0.2345, 0, 0.7426], ["Mg", "2a", 0.4795, 0, 0.4596], ["Mg", "2a", 0.7451, 0, 0.2121], ["Te", "2a", 0.4294, 0, 0.7971], ["Te", "2a", 0.6741, 0, 0.5307], ["Se", "2a", 0.1814, 0, 0.0488], ["Se", "2a", 0.9257, 0, 0.2862]], "relaxed_in": "r²SCAN+rVV10", "starting_structure": "a calculated one from the Alexandria database", "slab": {"atoms": 48, "thickness_A": 21.4, "surface_cell": {"a": 7.57, "b": 8.75, "gamma": 90.0}}}, "ground_state": {"method": "r²SCAN+rVV10", "program": "dft", "energy_above_hull_meV_per_atom": 26, "magnetic_order": "none"}, "notes_on_the_results": {"notes": ["As cut, the slab has an electric field inside, from a polar cut or from charge that passes between its sides, and it wasn't relaxed. Another termination of this face needn't have one. Such a field tilts a slab's levels, and makes its energy depend on its thickness. So its figures are unreliable, and none is given as a value."], "on_the_method": {"known_error": "None applies, since it gives no value."}}, "run_times": {"this_property": ["The learned potential PET-OMat, first guess at the structure, which DFT may not use (8 atoms): 7 s on 4 vCPUs (AMD EPYC).", "The learned potential PET-OMat, screening and relaxations of candidate slabs, 5 runs (at most 128 atoms): from 48 s (1 face) to 4.4 min (15 faces) on 16 vCPUs, summing to 8.2 min.", "r²SCAN+rVV10 relaxation in a fixed cell, 6 runs (cell with vacuum): from 32 s (40 atoms, 4 k-points, 5 steps) to 86 s (64 atoms, 6 k-points, 4 steps) on 16 vCPUs (AMD EPYC), summing to 5.5 min.", "r²SCAN+rVV10 single point, 21 runs: from 14 s (16 atoms, 36 k-points) to 3.0 min (48 atoms, 56 k-points, cell with vacuum) on 16 vCPUs (AMD EPYC), summing to 20 min.", "r²SCAN+rVV10 single point, 5 runs: from 13 s (8 atoms, 55 k-points) to 29 s (40 atoms, 2 k-points, cell with vacuum) on 4 vCPUs (AMD EPYC), summing to 90 s.", "r²SCAN+rVV10 single point with band energies, 3 runs (64 atoms, cell with vacuum): from 83 s to 2.2 min (both of those: 6 k-points, bands at 17 k-points) on 16 vCPUs (AMD EPYC), summing to 5.4 min.", "r²SCAN+rVV10 single point with band energies, 2 runs (8 atoms, bands at 1 k-point): 12 s (36 k-points) and 13 s (48 k-points) on 4 vCPUs (AMD EPYC).", "HSE06 single point with band energies (8 atoms, 48 k-points, bands at 1 k-point): 27 s on 16 vCPUs (Intel Xeon).", "HSE06 single point, 3 runs (40 atoms, cell with vacuum): from 50 s (2 k-points) to 97 s (3 k-points) on 16 vCPUs (AMD EPYC), summing to 3.6 min.", "Together these used 12 vCPU-hours.", "These runs were for 7 cuts of its faces together."]}}